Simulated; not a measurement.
{"formula": "Mn4SnS8", "space_group": "R-3m", "property": "Mössbauer parameters", "of": {"nucleus": "119Sn"}, "method": {"name": "r²SCAN", "program": "dft", "known_error": "In our tests its isomer shifts missed 27 measured ones by 0.12 mm/s on average, and its splittings were typically a quarter off, and too large for tin(II)."}, "notes": ["The parameters are for atoms at rest. Velocities are for the γ ray of 23.87 keV. The splitting has the sign of eQVzz, for the excited level's tabulated quadrupole moment Q of −132 mb (Stone, IAEA, INDC(NDS)-0833, 2021).", "The hyperfine field rests on the calculated magnetic order, leaves out its orbital and dipolar parts, and isn't given as a value. At Sb in Pd₂MnSb it was 15% too large (Phys. Rev. C 13, OSTI 7362589).", "The isomer shift is against CaSnO₃ or SnO₂, from the density at the nucleus by a straight line that is fitted to the measured shifts of 27 sites. How well it ranks similar crystals hasn't been tested.", "Spin–orbit coupling is left out, which can move the gradients at and beside Sn. In our tests it moved some heavy elements' by next to nothing, and Bi's in Bi₂Se₃ by over half.", "The gradients are those of the magnetic state, whose order, uneven filling of the orbitals or slight distortion can give a site a gradient or an asymmetry that the structure's symmetry forbids.", "The remaining notes are on the crystal's structure and ground state.", "Without a U, r²SCAN can turn an insulating sulfide or selenide with moments into a metal, as r²SCAN did GaV₄S₈ in our tests, though most such metals had no gap in HSE06 either.", "r²SCAN can give a metal moments that are too large, or that the real one lacks, and can choose the wrong order."], "values": {"sites": {"Sn": {"isomer_shift_mm_per_s": 2.98, "quadrupole_splitting_mm_per_s": 0.36, "Vzz_1e21_V_per_m2": -4.39, "asymmetry": 0, "Vzz_axis": "along c", "contact_hyperfine_field_T": null}}}, "structure": {"cell": {"a": 6.968, "c": 19.128}, "sites": [["Mn", "3a", 0, 0, 0], ["Mn", "9e", 0.5, 0, 0], ["Sn", "3b", 0, 0, 0.5], ["S", "6c", 0, 0, 0.2668], ["S", "18h", 0.1637, 0.8363, 0.596]], "relaxed_in": "r²SCAN", "starting_structure": "a calculated one from the Alexandria database"}, "ground_state": {"method": "r²SCAN", "program": "dft", "energy_above_hull_meV_per_atom": 66, "magnetic_order": "ferromagnetic"}, "notes_on_the_results": {"notes": ["At Sn the calculation gives a contact hyperfine field of −230.3 T, counted as positive along the crystal's net spin moment.", "By Löwdin's projections, Sn's valence shell holds 1.63 s and 1.72 p electrons, of which the p orbital along the axis of Vzz holds 0.60 electrons, and the two across it 0.56 each on average. These counts move charge from anions to cations, so they compare only between sites with like neighbours, and to about 0.03 electron. In our tests an imbalance of under 0.2 electron followed the gradient poorly. In a few test crystals an s electron was worth about +3.6 mm/s of shift, and a p electron −0.4."]}, "run_times": {"this_property": ["r²SCAN single point with electric field gradients, 2 runs (13 atoms, spin-polarised): 28 s (7×7×7 k-mesh) and 39 s (9×9×9 k-mesh) on 16 vCPUs (AMD EPYC).", "r²SCAN single point (13 atoms, 7×7×7 k-mesh, spin-polarised): 25 s on 16 vCPUs (AMD EPYC).", "Together these used 25 vCPU-minutes."]}}